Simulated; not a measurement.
{"formula": "V14WCr", "space_group": "Cmmm", "property": "altermagnetism and spin splitting", "method": {"name": "r²SCAN", "program": "dft", "known_error": "Its classing of a given order agreed with a second analysis for all 137 antiferromagnets in our tests, so it is as sure as the calculated order and structure."}, "notes": ["In the calculated order, spins are opposed in all of the V1–V5 pairs at 2.96 Å and in all of the V2–V5 pairs at 2.97 Å. An element's sites are numbered as they come in the structure. The real crystal's pattern can be another.", "The values leave out spin–orbit coupling.", "The remaining notes are on the crystal's structure and ground state.", "r²SCAN puts the magnetic metals Cr, Fe and Co too low in energy beside many of their compounds, so one that has been made can seem unstable, most of all where that element is among its competing phases.", "r²SCAN can give a metal moments that are too large, or that the real one lacks, and can choose the wrong order."], "caution": "The crystal's structure or ground state is in some doubt; see the notes after the results.", "values": {"is_altermagnet": false, "largest_spin_moment_within_a_sphere_μB": 1.03}, "structure": {"cell": {"a": 5.989, "b": 8.491, "c": 8.439}, "sites": [["V", "2a", 0, 0, 0], ["V", "2b", 0.5, 0, 0], ["V", "4e", 0.25, 0.25, 0], ["V", "4f", 0.25, 0.25, 0.5], ["V", "8n", 0, 0.2494, 0.2458], ["V", "8o", 0.2449, 0, 0.2539], ["W", "2c", 0.5, 0, 0.5], ["Cr", "2d", 0, 0, 0.5]], "relaxed_in": "r²SCAN", "starting_structure": "a calculated one from the Alexandria database"}, "ground_state": {"method": "r²SCAN", "program": "dft", "energy_above_hull_meV_per_atom": 19, "magnetic_order": "antiferromagnetic", "kind_of_order_is_decided_in_this_method": false}, "notes_on_the_results": {"notes": ["It isn't an altermagnet, since a translation takes one spin's atoms to the other's, which makes the two spins' bands the same at every k-point. None of the orders that were searched is one.", "The remaining notes are on the crystal's structure and ground state.", "The magnetic order is undecided, since the lowest states are too close to rank with confidence."]}}